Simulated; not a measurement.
{"formula": "Sr2RhPd3Sb4", "space_group": "P-4m2", "property": "Mössbauer parameters", "of": {"nucleus": "121Sb"}, "method": {"name": "r²SCAN", "program": "dft", "known_error": "In our tests its isomer shifts missed 16 measured ones by 0.5 mm/s on average, and its quadrupole couplings missed 83 measured ones of various elements, three of them Sb's, by 10% in the median."}, "notes": ["The parameters are for atoms at rest. Velocities are for the γ ray of 37.13 keV. The coupling is eQVzz, for the ground level's tabulated quadrupole moment Q of −543 mb (Stone, IAEA, INDC(NDS)-0833, 2021). A site's number counts its element's sites in the structure's order.", "The isomer shift is against InSb, from the density at the nucleus by a straight line that is fitted to the measured shifts of 16 sites. In our tests that line put InSb itself at +0.47 mm/s, and not at zero. How well it ranks similar crystals hasn't been tested.", "Spin–orbit coupling is left out, which can move the gradients at and beside Sb. In our tests it moved some heavy elements' by next to nothing, and Bi's in Bi₂Se₃ by over half."], "structure": {"cell": {"a": 4.659, "c": 10.702}, "sites": [["Sr", "2g", 0, 0.5, 0.2439], ["Rh", "1a", 0, 0, 0], ["Pd", "1b", 0.5, 0.5, 0], ["Pd", "2g", 0, 0.5, 0.6314], ["Sb", "1c", 0.5, 0.5, 0.5], ["Sb", "1d", 0, 0, 0.5], ["Sb", "2g", 0, 0.5, 0.8794]], "relaxed_in": "r²SCAN", "starting_structure": "a calculated one from the Alexandria database"}, "values": {"sites": {"Sb1": {"isomer_shift_mm_per_s": -0.78, "quadrupole_coupling_mm_per_s": 9.5, "Vzz_1e21_V_per_m2": -21.7, "asymmetry": 0, "Vzz_axis": "along c"}, "Sb2": {"isomer_shift_mm_per_s": -0.79, "quadrupole_coupling_mm_per_s": 9.51, "Vzz_1e21_V_per_m2": -21.7, "asymmetry": 0, "Vzz_axis": "along c"}, "Sb3": {"isomer_shift_mm_per_s": 1.64, "quadrupole_coupling_mm_per_s": 1.15, "Vzz_1e21_V_per_m2": -2.62, "asymmetry": 0.32, "Vzz_axis": "at right angles to c"}}, "mean_isomer_shift_mm_per_s": 0.43}, "ground_state": {"method": "r²SCAN", "program": "dft", "energy_above_hull_meV_per_atom": 26, "magnetic_order": "none"}, "notes_on_the_results": {"notes": ["By Löwdin's projections, Sb1's valence shell holds 1.62 s and 3.39 p electrons, of which the p orbital along the axis of Vzz holds 1.30 electrons, and the two across it 1.04 each on average; Sb2's valence shell holds 1.62 s and 3.40 p electrons, of which the p orbital along the axis of Vzz holds 1.30 electrons, and the two across it 1.05 each on average; Sb3's valence shell holds 1.49 s and 3.50 p electrons, of which the p orbital along the axis of Vzz holds 1.16 electrons, and the two across it 1.17 each on average. These counts move charge from anions to cations, so they compare only between sites with like neighbours, and to about 0.03 electron. In our tests such counts followed large changes of a gradient, but not always those of about 10%. In a few test crystals an s electron was worth about −19 mm/s of shift, and a p electron +1."]}, "run_times": {"this_property": ["r²SCAN single point with electric field gradients (10 atoms, 1,690 k-points): 33 s on 16 vCPUs (AMD EPYC).", "r²SCAN single point with electric field gradients (10 atoms, 784 k-points): 55 s on 4 vCPUs (AMD EPYC).", "r²SCAN single point (10 atoms, 384 k-points): 46 s on 4 vCPUs (AMD EPYC).", "Together these used 16 vCPU-minutes."]}}